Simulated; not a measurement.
{"formula": "Nd3SbO7", "space_group": "Cmcm", "property": "orbital make-up of the electronic states", "method": {"name": "r²SCAN, with Löwdin's projections of the states", "program": "our DFT code", "known_error": "In our tests on 61 crystals, our DFT code and VASP agreed within 0.05 eV on a centre and 1 point on a share nine times in ten, but another choice of orbitals often changes a share by 10 to 60% of itself, and typically moves a centre by 0.1 eV, or by 0.3 for an early metal's d and 0.7 for a metal's p."}, "notes": ["Our DFT code projects the states on free atoms' orbitals, made orthogonal by Löwdin's method, and our own script averages over energy, so counts and shares are approximate.", "A shell's centre is the mean energy of the middle 80% of its filled states, over all its element's atoms, and its marks are the means around their 10% and 90% points. Its count includes its share of the bonds, so a formally empty shell has one too.", "What a shell has below the lowest energy that is counted, as in the 2s bands of N, O and F, is left out, so its count can be short.", "Energies are from the valence-band top, and states are counted down to −12 eV, or −17 for Sb 5s. A shell may have gaps between its marks, so its centre is a mean and needn't be a level. Weight in a distant band can pull a mark far out, and the centre too.", "The shares of the highest filled and the lowest empty state are means over any states that are degenerate with them. Those within 0.3 eV can differ, since a flatter band nearby can outweigh that state.", "The rest of the states lies in shells that aren't named, such as most elements' outer s, or in no orbital, as between the atoms. Most metals' empty p shells aren't projected on, so their neighbours' counts and shares take in part of that weight.", "The d shell of Nd is wide enough to take in part of the neighbours' states, so its weight in the filled states can be too high.", "These states are calculated without spin–orbit coupling, which would split Sb 5p.", "The remaining notes are on the crystal's structure and ground state.", "Nd is calculated as trivalent, with its 4f electrons held in the core, so their moment and levels are left out. Its PAW file is pslibrary's, regenerated with an added f projector that was set by agreement with VASP.", "The gap in r²SCAN is usually too narrow, but the 4f levels that are left out, above all Pr's and Tb's, can really lie inside a wide gap, and make the real one narrower still.", "The ground state's values with spin–orbit coupling are our DFT code's without it, plus the changes that VASP finds in r²SCAN, since our DFT code can't add it with our PAW files that hold 4f electrons in the core."], "structure": {"cell": {"a": 10.939, "b": 7.546, "c": 7.664}, "sites": [["Nd", "4a", 0, 0, 0], ["Nd", "8g", 0.2267, 0.2939, 0.25], ["Sb", "4b", 0, 0.5, 0], ["O", "4c", 0, 0.4206, 0.25], ["O", "8g", 0.1317, 0.0212, 0.25], ["O", "16h", 0.1258, 0.3144, 0.5345]], "relaxed_in": "r²SCAN", "starting_structure": "a calculated one from the Materials Project"}, "values": {"filled_shells": {"Nd 5d": {"electrons_per_atom": 1.2, "centre_eV": -2.25, "lower_mark_eV": -3.9, "upper_mark_eV": -1.0}, "Sb 5s": {"electrons_per_atom": 0.7, "centre_eV": -7.87, "lower_mark_eV": -11.6, "upper_mark_eV": -5.5}, "Sb 5p": {"electrons_per_atom": 1.1, "centre_eV": -4.44, "lower_mark_eV": -6.3, "upper_mark_eV": -3.0}, "O 2p": {"electrons_per_atom": 4.9, "centre_eV": -1.89, "lower_mark_eV": -4.3, "upper_mark_eV": -0.6}}, "shares_within_0.3_eV_of_the_valence_band_top_percent": {"O 2p": 94, "Nd 5d": 2, "the rest": 4}, "shares_within_0.3_eV_of_the_conduction_band_bottom_percent": {"Sb 5s": 29, "O 2p": 25, "Nd 5d": 16, "the rest": 29}, "shares_of_the_highest_filled_state_percent": {"O 2p": 96, "Nd 5d": 1, "the rest": 3}, "shares_of_the_lowest_empty_state_percent": {"Sb 5s": 27, "O 2p": 23, "Nd 5d": 14, "the rest": 36}}, "ground_state": {"method": "r²SCAN", "program": "our DFT code", "energy_above_hull_meV_per_atom": 0, "magnetic_order_without_4f_moments": "none"}, "run_times": {"this_property": ["Our DFT code, r²SCAN single point with density of states (22 atoms, 4×4×4 k-mesh, 648-point k-mesh for the density of states): 34 s on 16 vCPUs (AMD EPYC)."]}}